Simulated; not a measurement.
{"formula": "Ba4SrSn5O15", "space_group": "R-3m", "property": "band gap", "method": {"name": "HSE06, without phonons or spin–orbit coupling, but for the values that name the coupling", "program": "dft", "known_error": "In our tests on 31 oxides and halides of Zn, Cd, Ga, In, Ge, Sn or Sb, HSE06's gap was nearly always narrower than the measured one, by 0.55 eV on average."}, "notes": ["Whether the gap is direct is left open, since the calculated cell is nearly 5 copies of a smaller one, whose bands it folds together.", "The change that spin–orbit coupling makes to the gap is from HSE06 made self-consistent with it."], "structure": {"cell": {"a": 5.824, "c": 35.637}, "sites": [["Ba", "6c", 0, 0, 0.2], ["Ba", "6c", 0, 0, 0.3994], ["Sr", "3a", 0, 0, 0], ["Sn", "3b", 0, 0, 0.5], ["Sn", "6c", 0, 0, 0.0995], ["Sn", "6c", 0, 0, 0.3003], ["O", "9e", 0.5, 0, 0], ["O", "18h", 0.1648, 0.8352, 0.9344], ["O", "18h", 0.1665, 0.8335, 0.1332]], "relaxed_in": "r²SCAN", "starting_structure": "a calculated one from the Materials Project"}, "values": {"band_gap_eV": 2.62, "gap_type": null, "least_direct_gap_eV": null, "band_gap_with_spin_orbit_eV": 2.62}, "ground_state": {"method": "r²SCAN", "program": "dft", "energy_above_hull_meV_per_atom": 8, "band_gap_eV": 1.68, "band_gap_with_spin_orbit_eV": 1.68, "magnetic_order": "none"}, "run_times": {"this_property": ["HSE06 single point (25 atoms, 32 k-points): 20 s on 16 vCPUs (AMD EPYC).", "HSE06 single point with band energies (25 atoms, 16 k-points, bands at 1 k-point): 15 s on 16 vCPUs (AMD EPYC).", "HSE06+SOC single point with band energies (25 atoms, 16 k-points, bands at 1 k-point): 47 s on 32 vCPUs (AMD EPYC).", "Together these used 34 vCPU-minutes."]}}